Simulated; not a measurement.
{"formula": "Cs3KCd2F9", "space_group": "P-3m1", "property": "plasma frequency and Fermi velocity", "method": {"name": "r²SCAN", "program": "The DFT code and BoltzTraP2 26.3.1", "known_error": "In our tests on 28 metals, its plasma frequencies missed the measured ones by 13% in the median and were mostly too high, most of all in the magnets Fe and FeSn, at 1.7 and 2.6 times the measured."}, "notes": ["BoltzTraP2 interpolated the bands from 231 irreducible k-points. The sums over the Fermi surface are at 300 K, without spin–orbit coupling. The plasma frequency is Drude's, unscreened. All electrons are taken to have one mean free path λ, which isn't calculated. Correlations that make electrons heavier are left out.", "These are the figures of the magnetic order that is given, and can change much with that order.", "The remaining notes are on the crystal's structure and ground state.", "Without a U, r²SCAN can turn an insulating oxide or halide with moments into a metal.", "r²SCAN can give a metal moments that are too large, or that the real one lacks, and can choose the wrong order."], "caution": "The crystal's structure or ground state is in some doubt; see the notes after the results.", "structure": {"cell": {"a": 6.453, "c": 7.984}, "sites": [["Cs", "1a", 0, 0, 0], ["Cs", "2d", "1/3", "2/3", 0.3462], ["K", "1b", 0, 0, 0.5], ["Cd", "2d", "1/3", "2/3", 0.8486], ["F", "3e", 0.5, 0, 0], ["F", "6i", 0.1777, 0.8223, 0.6926]], "relaxed_in": "r²SCAN", "starting_structure": "a calculated one from the Alexandria database"}, "values": {"plasma_frequency_eV": 0.61, "rms_fermi_velocity_1e5_m_per_s": 1.0, "resistivity_times_mean_free_path_1e-16_ohm_m2": 146, "lowest_plasma_frequency_eV": 0.44, "highest_plasma_frequency_eV": 0.68, "resistivity_times_mean_free_path_along_best_axis_1e-16_ohm_m2": 125, "resistivity_times_mean_free_path_along_worst_axis_1e-16_ohm_m2": 217, "spin_polarisation_of_current_percent": -100}, "ground_state": {"method": "r²SCAN", "program": "dft", "energy_above_hull_meV_per_atom": 2, "magnetic_order": "ferromagnetic", "kind_of_order_is_decided_in_this_method": false}, "notes_on_the_results": {"notes": ["The plasma frequency is 0.68 eV in the ab plane and 0.44 along c, with a root mean square of 0.61.", "The resistivity times λ is 125 × 10⁻¹⁶ Ω m² in the ab plane and 217 along c, with a harmonic mean of 146.", "The mean plasma frequency is 0.00 eV for the majority spin and 0.61 eV for the minority spin, which add in squares. In these sums the two spins have 0.00 and 0.27 states per eV and atom. With one relaxation time, the current's spin polarisation is 100%, in favour of the minority spin.", "The remaining notes are on the crystal's structure and ground state.", "The magnetic order is undecided, since a rougher run with opposed spins, which are slight within the atomic spheres, ended near or below parallel spins and wasn't followed up.", "The ground state's Fermi level lies about 0.2 eV below a gap of about 5.1 eV, with 1 hole between them for every 15 atoms."]}, "run_times": {"this_property": ["r²SCAN single point with band energies, 5 runs (15 atoms, 448 k-points, spin-polarised): from 14 s (bands at 38 k-points) to 66 s (bands at 320 k-points) on 16 vCPUs, summing to 3.5 min.", "BoltzTraP2, band interpolation and Boltzmann transport, 3 runs (15 atoms, 6 bands): from 4 s (38 irreducible k-points) to 4 s (231 irreducible k-points) on 4 vCPUs (AMD EPYC), summing to 12 s.", "Together these used 57 vCPU-minutes."]}}